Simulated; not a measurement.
{"formula": "Cs3Cu2F7", "space_group": "I4/mmm", "property": "band gap", "method": {"name": "HSE06, without phonons or spin–orbit coupling", "program": "dft", "known_error": "In our tests on 44 magnetic insulators of 3d metals, HSE06 missed the measured gap, mostly an edge of absorption, by 0.7 eV on average, and was usually too wide."}, "notes": ["Excitations within a partly filled d shell can absorb light far below this gap.", "Coordinates of k are in the reciprocal axes of the conventional cell.", "The remaining notes are on the crystal's structure and ground state.", "Without a U, r²SCAN can turn an insulating oxide or halide with moments into a metal.", "r²SCAN can give a metal moments that are too large, or that the real one lacks, and can choose the wrong order."], "caution": "The crystal's structure or ground state is in some doubt; see the notes after the results.", "values": {"band_gap_eV": 2.96, "gap_type": "indirect", "valence_top_at": "zone-boundary point k = (0.5, 0.5, 0)", "conduction_bottom_at": "zone-boundary point k = (0, 0, 1)", "least_direct_gap_eV": 3.85, "least_direct_gap_at": "zone-boundary point k = (0.5, 0.5, 0)", "sizes_of_the_largest_moments_within_atomic_spheres_μB": {"Cu": 0.83}}, "structure": {"cell": {"a": 4.314, "c": 22.168}, "sites": [["Cs", "2a", 0, 0, 0], ["Cs", "4e", 0, 0, 0.1834], ["Cu", "4e", 0, 0, 0.4109], ["F", "2b", 0, 0, 0.5], ["F", "4e", 0, 0, 0.3258], ["F", "8g", 0, 0.5, 0.0918]], "relaxed_in": "r²SCAN", "starting_structure": "a calculated one from the Alexandria database"}, "ground_state": {"method": "r²SCAN", "program": "dft", "energy_above_hull_meV_per_atom": 53, "band_gap_eV": 0.0, "magnetic_order": "antiferromagnetic"}, "notes_on_the_results": {"notes": ["The structure was relaxed as a metal's, since r²SCAN leaves it no gap.", "The remaining notes are on the crystal's structure and ground state.", "The Cu ions lie on a symmetry axis and, by a rough count from the net moment, may have their d level partly filled, and no run started from a Jahn–Teller distortion that alternates from ion to ion. So r²SCAN could have missed a gap that needs such a distortion, or an order of the orbitals or charges."]}, "run_times": {"this_property": ["HSE06 single point with band energies (12 atoms, 147 k-points, bands at 3 k-points, spin-polarised): 90 s on 16 vCPUs (Intel Xeon)."]}}